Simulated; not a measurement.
{"formula": "BaAu2SiS4", "space_group": "I222", "property": "Mössbauer parameters", "of": {"nucleus": "197Au"}, "method": {"name": "r²SCAN+rVV10", "program": "dft", "known_error": "Those of linear gold(I) were 11 to 38% too small, and those of square-planar gold(III) up to 1.9 mm/s off, most of all where the measured one is near zero."}, "notes": ["Spin–orbit coupling is left out, which can move the gradients at and beside Au. In our tests it moved some heavy elements' by next to nothing, and Bi's in Bi₂Se₃ by over half.", "The remaining notes are on the crystal's structure and ground state.", "The gap in r²SCAN+rVV10 is typically 20 to 30% too narrow, by our tests."], "values": {"sites": {"Au": {"isomer_shift_mm_per_s": null, "quadrupole_splitting_mm_per_s": -4.7, "Vzz_1e21_V_per_m2": -44.3, "asymmetry": 0.01, "Vzz_axis": "towards a neighbouring S"}}}, "structure": {"cell": {"a": 6.27, "b": 7.654, "c": 7.998}, "sites": [["Ba", "2a", 0, 0, 0], ["Au", "4j", 0, 0.5, 0.1807], ["Si", "2c", 0, 0, 0.5], ["S", "8k", 0.1894, 0.1667, 0.6567]], "relaxed_in": "r²SCAN+rVV10", "starting_structure": "a calculated one, made by putting other elements into a structure from the Materials Project or the Crystallography Open Database and relaxing it with the learned potential PET-OMat"}, "ground_state": {"method": "r²SCAN+rVV10", "program": "dft", "energy_above_hull_meV_per_atom": 29, "magnetic_order": "none"}, "notes_on_the_results": {"notes": ["The parameters are for atoms at rest. Velocities are for the γ ray of 77.3 keV. The splitting has the sign of eQVzz, for the ground level's tabulated quadrupole moment Q of +547 mb (Stone, IAEA, INDC(NDS)-0833, 2021).", "At Au the isomer shift comes out as +1.43 mm/s.", "By Löwdin's projections in the DFT code, Au's d orbitals hold 9.70 electrons, and dxy + dx²−y² − (dxz + dyz)/2 − dz² is +0.20, with z along the axis of Vzz. These counts move charge from anions to cations, so they compare only between sites with like neighbours, and to about 0.03 electron. A positive imbalance makes Vzz more positive, but uneven p orbitals, which aren't counted, often outweigh it.", "The isomer shift is against a source in Pt, from the density at the nucleus by a straight line that is fitted to the measured shifts of 12 sites. It misses those by nearly a fifth of their range, so the shift isn't given as a value."]}, "run_times": {"this_property": ["r²SCAN+rVV10 single point with electric field gradients (8 atoms, 6×6×6 k-mesh): 21 s on 4 vCPUs (Intel Xeon).", "r²SCAN+rVV10 single point (8 atoms, 6×6×6 k-mesh): 23 s on 4 vCPUs (AMD EPYC).", "Together these used 2.9 vCPU-minutes."]}}